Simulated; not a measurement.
{"formula": "PrPO4", "space_group": "P2_1/c", "property": "infrared spectrum", "method": {"name": "r²SCAN, from the harmonic vibrations at Γ and the Born charges", "program": "our DFT code", "known_error": "In our tests of r²SCAN on 200 measured infrared and Raman lines of 41 crystals, half of the frequencies were within 1.6% and nine in ten within 7%, soft ones worst, but no intensity was compared with a measurement; none of those tests used our PAW files with 4f in the core."}, "notes": ["By symmetry, the optical modes are 18Ag + 18Bg, seen in Raman spectra alone; and 17Au + 16Bu, seen in infrared spectra alone.", "Only a few kinds of bond are examined in naming a mode's motion, so it may also stretch others.", "The lines are at their harmonic, transverse frequencies. Stability away from Γ wasn't calculated. Intensities are areas, averaged over directions and for a mole of the formula as it's written. A relative one has the largest as 100, and is null where symmetry forbids the line. Brackets give the direction of the field that is absorbed. Only the main shares of the kinetic energy are given.", "The remaining notes are on the crystal's structure and ground state.", "Pr is calculated as trivalent, with its 4f electrons held in the core, so their moment and levels are left out. Its PAW file is pslibrary's, regenerated with an added f projector that was set by agreement with VASP.", "Pr's filled 4f level can really lie above the anions' bands, and narrow the gap greatly.", "The gap in r²SCAN is usually too narrow, unless a real 4f level lies inside it."], "caution": "Some of these results are doubtful; see the notes after them.", "values": {"infrared_active_lines": 33, "strongest_line_cm-1": 1026, "its_intensity_km_per_mol": 865, "total_intensity_km_per_mol": 4588, "highest_polar_longitudinal_frequency_cm-1": 1172, "lines": [{"frequency_cm-1": 88, "symmetry": "Bg", "relative_intensity": null, "raman_active": true, "kinetic_energy": "Pr 72%, O 23%"}, {"frequency_cm-1": 91, "symmetry": "Ag", "relative_intensity": null, "raman_active": true, "kinetic_energy": "Pr 81%"}, {"frequency_cm-1": 93, "symmetry": "Au (∥ b)", "relative_intensity": 0, "raman_active": false, "kinetic_energy": "Pr 81%"}, {"frequency_cm-1": 104, "symmetry": "Ag", "relative_intensity": null, "raman_active": true, "kinetic_energy": "Pr 73%, O 17%"}, {"frequency_cm-1": 121, "symmetry": "Bu (⊥ b)", "relative_intensity": 4, "raman_active": false, "kinetic_energy": "Pr 74%, O 20%"}, {"frequency_cm-1": 125, "symmetry": "Ag", "relative_intensity": null, "raman_active": true, "kinetic_energy": "Pr 92%"}, {"frequency_cm-1": 130, "symmetry": "Au (∥ b)", "relative_intensity": 0, "raman_active": false, "kinetic_energy": "Pr 90%"}, {"frequency_cm-1": 133, "symmetry": "Bg", "relative_intensity": null, "raman_active": true, "kinetic_energy": "O 53%, Pr 41%"}, {"frequency_cm-1": 145, "symmetry": "Bg", "relative_intensity": null, "raman_active": true, "kinetic_energy": "Pr 88%"}, {"frequency_cm-1": 152, "symmetry": "Bg", "relative_intensity": null, "raman_active": true, "kinetic_energy": "Pr 51%, O 42%"}, {"frequency_cm-1": 158, "symmetry": "Ag", "relative_intensity": null, "raman_active": true, "kinetic_energy": "O 85%", "motion": "turns PO₄ groups"}, {"frequency_cm-1": 160, "symmetry": "Bu (⊥ b)", "relative_intensity": 12, "raman_active": false, "kinetic_energy": "O 73%, Pr 17%"}, {"frequency_cm-1": 164, "symmetry": "Au (∥ b)", "relative_intensity": 4, "raman_active": false, "kinetic_energy": "O 72%, Pr 15%"}, {"frequency_cm-1": 175, "symmetry": "Ag", "relative_intensity": null, "raman_active": true, "kinetic_energy": "O 61%, P 20%, Pr 19%", "motion": "shifts PO₄ groups"}, {"frequency_cm-1": 182, "symmetry": "Bu (⊥ b)", "relative_intensity": 16, "raman_active": false, "kinetic_energy": "O 70%, Pr 21%"}, {"frequency_cm-1": 185, "symmetry": "Bg", "relative_intensity": null, "raman_active": true, "kinetic_energy": "O 83%", "motion": "turns PO₄ groups"}, {"frequency_cm-1": 195, "symmetry": "Ag", "relative_intensity": null, "raman_active": true, "kinetic_energy": "O 65%, P 22%", "motion": "shifts PO₄ groups"}, {"frequency_cm-1": 197, "symmetry": "Au (∥ b)", "relative_intensity": 8, "raman_active": false, "kinetic_energy": "O 67%, P 18%", "motion": "shifts PO₄ groups"}, {"frequency_cm-1": 206, "symmetry": "Bu (⊥ b)", "relative_intensity": 32, "raman_active": false, "kinetic_energy": "O 50%, Pr 43%", "motion": "stretches Pr–O"}, {"frequency_cm-1": 208, "symmetry": "Au (∥ b)", "relative_intensity": 16, "raman_active": false, "kinetic_energy": "O 68%, Pr 19%"}, {"frequency_cm-1": 218, "symmetry": "Bu (⊥ b)", "relative_intensity": 4, "raman_active": false, "kinetic_energy": "O 62%, P 27%", "motion": "shifts PO₄ groups"}, {"frequency_cm-1": 225, "symmetry": "Bg", "relative_intensity": null, "raman_active": true, "kinetic_energy": "O 63%, P 28%", "motion": "shifts PO₄ groups"}, {"frequency_cm-1": 226, "symmetry": "Ag", "relative_intensity": null, "raman_active": true, "kinetic_energy": "O 82%, P 17%", "motion": "stretches Pr–O"}, {"frequency_cm-1": 234, "symmetry": "Bg", "relative_intensity": null, "raman_active": true, "kinetic_energy": "O 73%, P 17%"}, {"frequency_cm-1": 243, "symmetry": "Au (∥ b)", "relative_intensity": 2, "raman_active": false, "kinetic_energy": "O 86%", "motion": "turns PO₄ groups"}, {"frequency_cm-1": 251, "symmetry": "Bu (⊥ b)", "relative_intensity": 11, "raman_active": false, "kinetic_energy": "O 85%", "motion": "turns PO₄ groups"}, {"frequency_cm-1": 257, "symmetry": "Au (∥ b)", "relative_intensity": 3, "raman_active": false, "kinetic_energy": "O 85%", "motion": "turns PO₄ groups"}, {"frequency_cm-1": 260, "symmetry": "Bg", "relative_intensity": null, "raman_active": true, "kinetic_energy": "O 74%, P 21%", "motion": "shifts PO₄ groups"}, {"frequency_cm-1": 266, "symmetry": "Ag", "relative_intensity": null, "raman_active": true, "kinetic_energy": "O 79%", "motion": "turns PO₄ groups"}, {"frequency_cm-1": 283, "symmetry": "Bg", "relative_intensity": null, "raman_active": true, "kinetic_energy": "O 77%, P 17%", "motion": "stretches Pr–O"}, {"frequency_cm-1": 288, "symmetry": "Ag", "relative_intensity": null, "raman_active": true, "kinetic_energy": "O 95%", "motion": "turns PO₄ groups"}, {"frequency_cm-1": 290, "symmetry": "Au (∥ b)", "relative_intensity": 1, "raman_active": false, "kinetic_energy": "O 82%", "motion": "turns PO₄ groups"}, {"frequency_cm-1": 298, "symmetry": "Bu (⊥ b)", "relative_intensity": 6, "raman_active": false, "kinetic_energy": "O 92%", "motion": "turns PO₄ groups"}, {"frequency_cm-1": 388, "symmetry": "Bu (⊥ b)", "relative_intensity": 0, "raman_active": false, "kinetic_energy": "O 98%", "motion": "bends PO₄ groups"}, {"frequency_cm-1": 393, "symmetry": "Bg", "relative_intensity": null, "raman_active": true, "kinetic_energy": "O 99%", "motion": "bends PO₄ groups"}, {"frequency_cm-1": 400, "symmetry": "Au (∥ b)", "relative_intensity": 0, "raman_active": false, "kinetic_energy": "O 95%", "motion": "bends PO₄ groups"}, {"frequency_cm-1": 412, "symmetry": "Ag", "relative_intensity": null, "raman_active": true, "kinetic_energy": "O 99%", "motion": "bends PO₄ groups"}, {"frequency_cm-1": 469, "symmetry": "Ag", "relative_intensity": null, "raman_active": true, "kinetic_energy": "O 98%", "motion": "bends PO₄ groups"}, {"frequency_cm-1": 488, "symmetry": "Au (∥ b)", "relative_intensity": 1, "raman_active": false, "kinetic_energy": "O 92%", "motion": "bends PO₄ groups"}, {"frequency_cm-1": 497, "symmetry": "Bu (⊥ b)", "relative_intensity": 0, "raman_active": false, "kinetic_energy": "O 97%", "motion": "bends PO₄ groups"}, {"frequency_cm-1": 512, "symmetry": "Bg", "relative_intensity": null, "raman_active": true, "kinetic_energy": "O 97%", "motion": "bends PO₄ groups"}, {"frequency_cm-1": 527, "symmetry": "Au (∥ b)", "relative_intensity": 15, "raman_active": false, "kinetic_energy": "O 81%, P 19%", "motion": "bends PO₄ groups"}, {"frequency_cm-1": 531, "symmetry": "Ag", "relative_intensity": null, "raman_active": true, "kinetic_energy": "O 75%, P 25%", "motion": "bends PO₄ groups"}, {"frequency_cm-1": 551, "symmetry": "Bu (⊥ b)", "relative_intensity": 20, "raman_active": false, "kinetic_energy": "O 73%, P 27%", "motion": "bends PO₄ groups"}, {"frequency_cm-1": 555, "symmetry": "Bg", "relative_intensity": null, "raman_active": true, "kinetic_energy": "O 81%, P 18%", "motion": "bends PO₄ groups"}, {"frequency_cm-1": 559, "symmetry": "Au (∥ b)", "relative_intensity": 0, "raman_active": false, "kinetic_energy": "O 79%, P 21%", "motion": "bends PO₄ groups"}, {"frequency_cm-1": 566, "symmetry": "Ag", "relative_intensity": null, "raman_active": true, "kinetic_energy": "O 75%, P 25%", "motion": "bends PO₄ groups"}, {"frequency_cm-1": 568, "symmetry": "Bu (⊥ b)", "relative_intensity": 2, "raman_active": false, "kinetic_energy": "O 80%, P 19%", "motion": "bends PO₄ groups"}, {"frequency_cm-1": 584, "symmetry": "Bg", "relative_intensity": null, "raman_active": true, "kinetic_energy": "O 78%, P 21%", "motion": "bends PO₄ groups"}, {"frequency_cm-1": 610, "symmetry": "Bu (⊥ b)", "relative_intensity": 33, "raman_active": false, "kinetic_energy": "O 69%, P 30%", "motion": "bends PO₄ groups"}, {"frequency_cm-1": 619, "symmetry": "Ag", "relative_intensity": null, "raman_active": true, "kinetic_energy": "O 72%, P 27%", "motion": "bends PO₄ groups"}, {"frequency_cm-1": 620, "symmetry": "Bg", "relative_intensity": null, "raman_active": true, "kinetic_energy": "O 75%, P 24%", "motion": "bends PO₄ groups"}, {"frequency_cm-1": 628, "symmetry": "Au (∥ b)", "relative_intensity": 0, "raman_active": false, "kinetic_energy": "O 73%, P 26%", "motion": "bends PO₄ groups"}, {"frequency_cm-1": 951, "symmetry": "Au (∥ b)", "relative_intensity": 26, "raman_active": false, "kinetic_energy": "O 86%", "motion": "stretches P–O"}, {"frequency_cm-1": 954, "symmetry": "Bu (⊥ b)", "relative_intensity": 9, "raman_active": false, "kinetic_energy": "O 90%", "motion": "stretches P–O"}, {"frequency_cm-1": 961, "symmetry": "Bg", "relative_intensity": null, "raman_active": true, "kinetic_energy": "O 98%", "motion": "stretches P–O symmetrically"}, {"frequency_cm-1": 969, "symmetry": "Ag", "relative_intensity": null, "raman_active": true, "kinetic_energy": "O 94%", "motion": "stretches P–O"}, {"frequency_cm-1": 990, "symmetry": "Au (∥ b)", "relative_intensity": 84, "raman_active": false, "kinetic_energy": "O 70%, P 30%", "motion": "stretches P–O antisymmetrically"}, {"frequency_cm-1": 994, "symmetry": "Ag", "relative_intensity": null, "raman_active": true, "kinetic_energy": "O 64%, P 36%", "motion": "stretches P–O antisymmetrically"}, {"frequency_cm-1": 995, "symmetry": "Bu (⊥ b)", "relative_intensity": 20, "raman_active": false, "kinetic_energy": "O 66%, P 34%", "motion": "stretches P–O antisymmetrically"}, {"frequency_cm-1": 1023, "symmetry": "Ag", "relative_intensity": null, "raman_active": true, "kinetic_energy": "O 62%, P 38%", "motion": "stretches P–O antisymmetrically"}, {"frequency_cm-1": 1026, "symmetry": "Bu (⊥ b)", "relative_intensity": 100, "raman_active": false, "kinetic_energy": "O 60%, P 40%", "motion": "stretches P–O antisymmetrically"}, {"frequency_cm-1": 1029, "symmetry": "Bg", "relative_intensity": null, "raman_active": true, "kinetic_energy": "O 58%, P 41%", "motion": "stretches P–O antisymmetrically"}, {"frequency_cm-1": 1035, "symmetry": "Au (∥ b)", "relative_intensity": 0, "raman_active": false, "kinetic_energy": "O 58%, P 42%", "motion": "stretches P–O antisymmetrically"}, {"frequency_cm-1": 1061, "symmetry": "Ag", "relative_intensity": null, "raman_active": true, "kinetic_energy": "O 57%, P 42%", "motion": "stretches P–O antisymmetrically"}, {"frequency_cm-1": 1071, "symmetry": "Bg", "relative_intensity": null, "raman_active": true, "kinetic_energy": "O 58%, P 42%", "motion": "stretches P–O antisymmetrically"}, {"frequency_cm-1": 1078, "symmetry": "Bg", "relative_intensity": null, "raman_active": true, "kinetic_energy": "O 58%, P 42%", "motion": "stretches P–O antisymmetrically"}, {"frequency_cm-1": 1082, "symmetry": "Bu (⊥ b)", "relative_intensity": 95, "raman_active": false, "kinetic_energy": "O 58%, P 42%", "motion": "stretches P–O antisymmetrically"}, {"frequency_cm-1": 1095, "symmetry": "Au (∥ b)", "relative_intensity": 5, "raman_active": false, "kinetic_energy": "O 58%, P 42%", "motion": "stretches P–O antisymmetrically"}]}, "structure": {"cell": {"a": 6.453, "b": 7.034, "c": 8.215, "beta": 126.29}, "sites": [["Pr", "4e", 0.1823, 0.1583, 0.282], ["P", "4e", 0.3091, 0.6627, 0.1965], ["O", "4e", 0.1179, 0.6684, 0.6191], ["O", "4e", 0.1931, 0.5062, 0.2506], ["O", "4e", 0.3335, 0.6056, 0.0275], ["O", "4e", 0.4153, 0.2129, 0.1262]], "relaxed_in": "r²SCAN", "starting_structure": "a measured one from the Crystallography Open Database"}, "ground_state": {"method": "r²SCAN", "program": "our DFT code", "energy_above_hull_meV_per_atom": 0, "magnetic_order_without_4f_moments": "none"}, "notes_on_the_results": {"notes": ["The second strongest line, at 1082 cm⁻¹, is 95% as strong as the strongest, so a small error could make them change places.", "The Born charges, as means over directions and each element's atoms, are 4.11 for Pr, 3.59 for P and −1.93 for O. A line's dipole needn't follow from the mean Born charges, since their principal values run from −2.85 to −1.04 for O.", "The remaining notes are on the crystal's structure and ground state.", "Only estimates put some other structures of this formula higher, so one may still be lower. They rest partly on a stored DFT result in VASP's r²SCAN, shifted by a fit to the scale of our DFT code's r²SCAN, and partly on a structure that a learned potential relaxed, and DFT didn't."]}, "run_times": {"this_property": ["Our DFT code, r²SCAN DFPT Γ-point phonons, permittivity and Born charges with their ground state (24 atoms, 36 k-points): 7.9 min on 16 vCPUs (AMD EPYC)."]}}